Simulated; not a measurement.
{"formula": "SrSe", "space_group": "Fm-3m", "property": "relaxed structure and ground state", "method": {"name": "r²SCAN0", "program": "dft", "in_general": "The crystal is relaxed with density functional theory in a plane-wave PAW code, using r²SCAN0, a hybrid of r²SCAN with a quarter of exact exchange, with spin. DFT starts from a learned potential's guess (PET-MAD or PET-OMat) where that lies near the starting structure, and from the starting structure too where the guess goes far. A few collinear magnetic orders are tried wherever a moment survives, and the relaxation keeps the starting symmetry unless such an order lowers it. All this is at 0 K, for perfectly ordered crystals, without zero-point energy, spin–orbit coupling, a Hubbard U or long-range dispersion forces. Here r²SCAN relaxes each crystal first and searches its magnetic orders. r²SCAN0 then relaxes it again on a coarser k-mesh, and its energy is corrected to the usual mesh by the change that r²SCAN shows between the two. In HSE06, where we tested it, that leaves an error of about 2 meV per atom in an insulator, and up to 20 in a metal. Where both functionals give a crystal no moments and a gap of over 0.15 eV, and r²SCAN shows that the coarser mesh displaces its structure, that is corrected in the same way."}, "structure": {"cell": {"a": 6.259}, "sites": [["Sr", "4a", 0, 0, 0], ["Se", "4b", 0.5, 0.5, 0.5]], "relaxed_in": "r²SCAN0", "starting_structure": "a measured one from the Crystallography Open Database", "before_relaxation": {"space_group": "Fm-3m", "cell": {"a": 6.23}, "sites": [["Sr", "4a", 0, 0, 0], ["Se", "4b", 0.5, 0.5, 0.5]]}}, "values": {"volume_Å3_per_atom": 30.65, "density_g_per_cm3": 4.51, "formation_energy_eV_per_atom": -2.473, "band_gap_eV": 4.03, "least_direct_gap_eV": 4.69, "magnetic_order": "none"}, "measured": ["Measured at an unlisted temperature: a = 6.230 Å (Wyckoff, Crystal Structures, volume 1, 1963; COD 9008729). The relaxed volume is 1.4% larger."], "notes_on_the_results": {"notes": ["Relaxed SrSe: space group Fm-3m, 2 atoms in the primitive cell, 30.65 Å³ per atom, 4.51 g/cm³", "Neighbours: Sr has 6 Se at 3.13 Å [SrSe₆ octahedron]. Se has 6 Sr at 3.13 Å.", "Formation energy: −2.473 eV per atom, from fcc Sr (space group Fm-3m, ferromagnetic in the lowest state that our search found in r²SCAN0, unlike the real metal) and trigonal Se (space group P3_121).", "Magnetism: no moments.", "r²SCAN had relaxed the crystal to 30.89 Å³ per atom.", "Band gap (r²SCAN0): 4.03 eV, indirect, from Γ to X. The least direct gap is 4.69 eV, at X. On this structure r²SCAN's gap is 2.66 eV, and its least direct gap is 3.24 eV."]}, "run_times": {"this_calculation": ["r²SCAN single point, 4 runs (2 atoms): from 1 s (5×5×5 k-mesh) to 3 s (5×5×5 k-mesh, spin-polarised) on 4 vCPUs (Intel Xeon), summing to 8 s.", "r²SCAN relaxation (2 atoms, 5×5×5 k-mesh, 3 steps): 3 s on 4 vCPUs (Intel Xeon 6975P-C).", "r²SCAN0 relaxation (2 atoms, 5×5×5 k-mesh, 3 steps): 11 s on 16 vCPUs (Intel Xeon).", "r²SCAN single point with band energies, 2 runs (2 atoms, 5×5×5 k-mesh): 1 s (bands at 6 k-points) and 3 s (bands at 46 k-points) on 4 vCPUs (Intel Xeon).", "r²SCAN0 single point with band energies (2 atoms, 5×5×5 k-mesh, bands at 1 k-point): 3 s on 16 vCPUs (Intel Xeon).", "Together these used 4.7 vCPU-minutes."]}}